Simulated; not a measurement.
{"material": "amorphous Zn₅₄Ge₃₀Sn₁₆ oxide", "nominal_atomic_percent": {"Ge": 12.2, "O": 59.35, "Sn": 6.5, "Zn": 21.95}, "how_its_cells_were_made": "The learned potential PET-MAD-S 1.6 cooled 6 melts of about 100 atoms (starting temperature 2800 to 3700 K) at 62 to 81 K/ps, with its pressure corrected to DFT's, to 45% of their starting temperature, and then to 300 K in a few ps. VASP, in r²SCAN+rVV10 without spin, then relaxed each glass's atoms and volume at 0 K. Springs kept the hot anions from pairing. So fast a quench leaves more disorder than a real glass has, and the composition may really crystallise or unmix.", "cell": "Number 1 of 6. One cell's values scatter about the glass's.", "atoms_in_the_cell": {"Ge": 12, "O": 60, "Sn": 7, "Zn": 22}, "structure": {"method": "A learned potential's quench, last relaxed in r²SCAN+rVV10 by our DFT code.", "cubic_cell_side_angstrom": 10.69, "positions_angstrom": {"Ge": [[7.74, 2.08, 7.05], [6.38, 1.16, 4.34], [8.84, 6.07, 2.46], [5.8, 2.91, 1.8], [6.37, 8.44, 1.65], [2.78, 9.86, 1.74], [10.11, 8.54, 3.43], [9.01, 10.38, 8.78], [0.84, 4.73, 3.59], [2.71, 1.52, 9.18], [3.53, 6.17, 8.77], [3.52, 5.78, 3.8]], "O": [[5.01, 4.58, 6.0], [6.93, 9.88, 0.85], [9.44, 10.31, 10.48], [0.24, 0.66, 4.58], [8.07, 8.97, 8.13], [0.37, 5.19, 0.08], [7.88, 7.79, 2.32], [7.8, 0.49, 3.52], [5.29, 1.55, 3.02], [5.34, 0.1, 5.34], [3.27, 5.67, 10.48], [8.11, 1.2, 8.7], [5.18, 5.65, 3.39], [7.97, 5.95, 4.0], [6.8, 1.67, 0.77], [1.26, 2.48, 9.54], [2.34, 10.52, 9.06], [5.97, 3.91, 0.21], [2.57, 4.7, 4.81], [2.62, 7.75, 8.97], [3.2, 9.81, 3.47], [7.74, 0.46, 6.27], [5.8, 7.48, 0.31], [5.5, 9.81, 8.86], [9.3, 2.91, 6.78], [2.13, 0.8, 1.85], [6.02, 8.27, 5.86], [2.97, 9.72, 6.17], [4.0, 1.81, 10.31], [1.21, 3.27, 6.78], [0.57, 7.94, 6.95], [9.2, 3.59, 9.79], [10.2, 5.32, 8.0], [4.2, 9.73, 0.73], [0.9, 8.42, 4.28], [2.09, 5.75, 2.65], [10.16, 7.58, 9.75], [0.14, 5.58, 5.0], [1.7, 8.57, 1.14], [3.47, 2.03, 7.66], [6.84, 2.58, 5.35], [5.61, 8.56, 3.21], [10.32, 10.38, 7.61], [4.09, 3.44, 1.89], [8.25, 5.53, 0.9], [9.66, 1.89, 1.57], [3.11, 2.18, 5.07], [7.0, 3.64, 2.86], [7.49, 5.22, 6.27], [9.94, 9.9, 2.31], [5.12, 6.81, 8.2], [1.16, 3.01, 3.35], [7.39, 5.98, 9.12], [4.3, 4.41, 8.51], [10.25, 7.16, 2.36], [2.39, 5.67, 7.44], [3.32, 7.22, 4.81], [8.95, 8.77, 4.82], [9.98, 4.63, 2.66], [6.69, 3.11, 8.05]], "Sn": [[6.12, 5.05, 7.73], [9.31, 5.76, 9.85], [10.62, 3.32, 8.31], [8.37, 0.42, 1.48], [4.42, 8.9, 4.82], [3.18, 3.86, 6.63], [6.51, 4.57, 4.56]], "Zn": [[9.52, 8.62, 6.75], [6.41, 9.79, 7.07], [1.75, 6.44, 0.79], [0.4, 1.19, 2.59], [1.68, 10.08, 4.72], [3.75, 0.81, 6.24], [9.14, 0.17, 4.98], [7.2, 7.79, 4.38], [3.75, 9.17, 9.56], [1.53, 9.48, 7.67], [1.5, 6.92, 5.61], [10.22, 3.6, 0.94], [0.87, 6.82, 8.5], [3.19, 2.18, 3.07], [6.37, 5.71, 0.32], [5.46, 0.36, 10.53], [10.58, 8.84, 0.48], [9.39, 5.05, 6.14], [6.46, 8.0, 9.13], [7.38, 2.81, 9.91], [3.93, 3.82, 10.59], [1.1, 2.24, 5.21]]}}, "density": {"method": "The volume that VASP's r²SCAN+rVV10 gave after the learned potential's quench.", "known_error": "It was 4% from the measured density (root mean square) in 45 oxide glasses and dense films.", "g_per_cm3": 5.57}, "thermal_conductivity": {"method": "Calculated by the harmonic theory of Allen and Feldman, in r²SCAN+rVV10 without spin, by our plane-wave PAW DFT code. That relaxed the cell's atoms again at its volume, to 0.003 eV/Å, and found its force constants by perturbation theory, at 500 eV and Γ. They were interpolated to 4×4×4 wavevectors, with the long-ranged forces of the Born charges. A mode's diffusivity sums its couplings to the others by the heat flux, and we gave that sum's delta function a Gaussian's standard deviation of 1 meV, which is four spacings of the lower half of the modes. The modes have Bose–Einstein statistics, and the structure is frozen at every temperature. Anharmonicity, the long free paths of sound waves, any electrons' heat and a film's interfaces are left out.", "known_error": "It usually reads low, and it failed its check on films. For about 55 bulk oxide glasses at room temperature, it gave a median 0.8 of the measured value, and 0.65 to 1.1 for eight in ten. About a quarter of those were measured as diffusivities, which we multiplied by our own heat capacities. For 19 oxide and nitride films the median was 0.8 too, but that range was 0.5 to 1.6, and it predicted the changes between one laboratory's films no better than assuming none. In–Zn and In–Ga–Zn oxides read 0.45 to 0.75, and no oxide of Hf or Zr could be checked. Other temperatures are nearly unchecked, and the cold values can be much lower still, as Si₃N₄'s was at 100 K.", "at_300_k_w_per_m_k": 0.789, "along_x_y_and_z_at_300_k_w_per_m_k": [0.828, 0.743, 0.797], "by_temperature_w_per_m_k": {"100 K": 0.455, "150 K": 0.595, "200 K": 0.685, "250 K": 0.747, "300 K": 0.789, "400 K": 0.842, "500 K": 0.87, "600 K": 0.888}}, "dielectric_response": {"method": "Perturbation theory in r²SCAN+rVV10 by our DFT code, on a shifted 2×2×2 mesh, with the ions' part from the harmonic modes at Γ. One soft mode can dominate that part in a cell.", "known_error": "These weren't themselves checked against measurements. In 356 oxide cells both constants were a median 2% above those of a method in VASP, whose static constant erred by about 25% against measured oxides. That one was 1.6 to 1.8 times too high for five of nine films with much La or Zr, and only 0.4 to 0.6 of the four highest measured constants, those of Nb₂O₅, SrTa₂O₆, LaLuO₃ and a bismuth borate.", "electronic_dielectric_constant": 3.86, "static_dielectric_constant": 11.9, "mean_born_charges_e": {"Ge": 3.48, "O": -1.97, "Sn": 4.06, "Zn": 2.19}}, "run_times": ["r²SCAN+rVV10 relaxation, perturbation theory with a field and Allen–Feldman sums in our DFT code (101 atoms): 710 s on 16 vCPUs (AMD EPYC)."]}